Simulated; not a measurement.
{"material": "amorphous SiO₂/largely crystalline HfO₂ with an oxide layer of 75% Sn and 25% Tc", "family": "dipole layers between amorphous silica and largely crystalline hafnia", "design": {"dopant": "Tc", "codopant": "Sn", "share": 75}, "added_cations_1e14_per_cm2": {"Sn": 5.44, "Tc": 1.81}, "method": "Learned potentials made this structure. NEP89 quenched the two films, and PET-MAD relaxed them, and then, with every mass set to 25 u, melted the middle of the stack at 5000 K, held it at 3200 K for 4.5 ps, cooled it to 1400 K in 9 ps and then to 100 K, and relaxed it. r²SCAN at 500 eV (PAW, Γ point, dipole correction) then relaxed it for up to 12 steps, towards 0.12 eV/Å. Atoms tagged 0 stayed where the potentials put them, and those tagged 2 moved as one body. The undoped stacks' and crystalline oxides' values were calculated beforehand in the DFT code, with the same PAW files. A threshold shift is the vacuum step of a blank, which is the same stack with a layer of HfO₂, less this stack's. In trials with Tc alone, no chain of bonds joined the silica to the hafnia in 8 of 11 cells. The shift of such a cell is that of two separate faces with the oxide between them, and not of a bonded gate stack.", "check_against_measurements": "This method missed its check: for six elements, differences between mean shifts were 0.32 V off, where 0.25 was allowed and predicting no change gives 0.44. That supports a large change's direction, and not its size. The other quantities are unchecked. No measured shift was compared for Sn. No measured shift was compared for Tc.", "limits": "There is no silicon channel, gate metal or fixed charge, and the layer was put at the interface by hand. The potentials have no explicit long-range electrostatics. PET-MAD's energies favour large dipoles more than r²SCAN's do, so it probably exaggerates differences between layers. The slab's free faces can set its gap. The melt's height is fixed by an assumed volume for each oxide, which the added thickness mostly repeats.", "note": "This is one small glass. Its step scatters from glass to glass by 0.6 to 1.2 V, depending on the layer, so only the mean of many is a prediction. A state's shares are as the DFT code divides it among the atoms, and another division would give other shares.", "zero_of_the_shifts": "The blank only adds HfO₂ to HfO₂, which should shift nothing, yet its vacuum step lies 0.26 ± 0.05 V from that of the stack with no layer, for an unknown cause. So the zero of these shifts is unsure by about that much, and those from the blank were mostly more negative than the measured ones.", "threshold_shift_of_all_cells_V": {"mean": 0.016, "standard_error": 0.079, "cells": 110, "mean_from_the_stack_with_no_layer": 0.303}, "r2SCAN": {"vacuum_step_hafnia_less_silica_eV": -0.486, "slab_gap_eV": 0.795, "highest_filled_state_shares": {"O": 0.95, "Si": 0.0, "Hf": 0.02, "Sn": 0.02, "Tc": 0.0}, "lowest_empty_state_shares": {"O": 0.48, "Si": 0.0, "Hf": 0.03, "Sn": 0.0, "Tc": 0.49}, "threshold_shift_V": -1.194, "largest_force_left_eV_per_angstrom": 0.592, "dopants": {"Sn": {"effective_coordination_number": 4.59, "oxygen_bond_angstrom": 2.01, "share_of_its_oxygens_on_Si": 0.46, "share_of_its_oxygens_on_Hf": 0.58}, "Tc": {"effective_coordination_number": 4.46, "oxygen_bond_angstrom": 1.822, "share_of_its_oxygens_on_Si": 0.0, "share_of_its_oxygens_on_Hf": 0.73}}, "Si_O_Si_bridges": 39, "oxygens_on_one_Si": 18, "O_O_bonds": 0}, "structure_from_the_learned_potentials": {"cell_angstrom": [10.5, 10.5, 30.0], "elements": "O O Si O O Si O Si Si O O O Si O O O O O O O O O O Si O O O O O Si Si O Si Si O O O O Si O O O O Si Si O Si Si Si O O Si Si O Si O O O Si O O O Si O Si O O Si O O O Si O O Hf O O O Hf O Hf O O O O O O Hf O O Hf O O O O O Hf O Hf O Hf O Hf O Hf Hf O Hf Hf Hf O Hf O O Hf O O Hf O Hf O Hf O O O O O O O O Hf Hf O Hf O O O O Hf O Hf O O O O O Sn O Tc O O O O O Sn O O Sn O O O O O O O Tc O Sn Sn O Sn", "tags": "101110010000011110111100011001100101111000100010100000101101001000011010121221211211122112111121122211222212222121212122112212211112111222211212111111111111111111111111111", "positions_angstrom": [[9.266, 6.714, 13.103], [4.267, 9.809, 8.681], [1.762, 3.664, 13.058], [6.147, 4.798, 16.302], [1.342, 7.927, 12.473], [1.011, 0.326, 6.634], [6.202, 9.382, 6.76], [9.386, 0.681, 11.198], [4.406, 6.244, 7.102], [1.91, 1.123, 5.532], [3.037, 5.492, 7.493], [6.726, 3.792, 5.073], [10.164, 8.204, 6.521], [1.162, 6.762, 9.928], [9.724, 0.085, 12.668], [0.203, 3.754, 13.456], [8.981, 4.162, 10.97], [7.624, 4.59, 7.491], [2.738, 1.237, 9.845], [3.268, 9.227, 15.669], [2.46, 2.815, 14.257], [1.969, 2.876, 11.675], [8.337, 10.475, 7.751], [10.288, 6.881, 9.062], [7.386, 8.302, 8.799], [1.661, 3.598, 9.171], [8.854, 9.862, 10.375], [5.408, 3.419, 7.354], [9.9, 5.67, 8.056], [1.58, 2.319, 10.234], [7.67, 7.073, 12.911], [10.489, 1.35, 7.339], [3.357, 1.663, 6.059], [2.005, 7.763, 10.887], [8.288, 2.269, 6.419], [3.936, 2.676, 16.296], [4.185, 8.729, 13.532], [8.76, 3.946, 17.246], [8.143, 8.402, 10.257], [9.252, 4.658, 5.569], [2.946, 2.609, 7.34], [0.332, 9.541, 5.908], [4.291, 0.845, 14.344], [2.288, 4.052, 7.668], [7.985, 3.82, 6.101], [8.599, 2.178, 9.055], [8.049, 3.014, 10.322], [4.647, 9.438, 7.14], [2.784, 10.271, 9.197], [0.233, 6.815, 5.886], [1.908, 10.267, 7.858], [6.268, 4.406, 8.344], [8.918, 1.454, 7.657], [4.84, 5.424, 5.736], [3.403, 10.009, 14.236], [10.433, 8.205, 8.135], [0.183, 1.427, 10.481], [6.642, 3.723, 9.783], [7.622, 9.087, 7.414], [9.177, 7.159, 10.187], [4.16, 0.255, 6.287], [5.475, 5.844, 8.311], [3.967, 2.396, 14.7], [4.175, 7.852, 6.893], [10.364, 5.351, 6.524], [8.543, 8.26, 6.361], [1.026, 4.237, 6.667], [8.578, 2.949, 15.919], [5.066, 3.27, 13.919], [4.233, 2.712, 5.143], [8.14, 1.76, 11.404], [5.255, 3.833, 5.758], [8.399, 8.616, 19.711], [6.75, 0.808, 24.867], [6.487, 0.413, 17.357], [6.754, 4.307, 24.877], [1.499, 0.806, 24.868], [5.489, 0.824, 21.281], [2.795, 9.548, 24.498], [1.608, 0.925, 16.966], [6.745, 3.732, 17.879], [9.52, 2.555, 23.108], [6.015, 9.996, 19.138], [7.142, 5.491, 12.703], [3.072, 9.546, 19.579], [9.192, 7.807, 24.92], [6.798, 6.054, 22.915], [4.305, 0.743, 19.612], [8.399, 0.107, 17.671], [6.795, 9.557, 22.91], [6.285, 6.014, 20.719], [4.31, 6.449, 20.238], [0.657, 9.664, 18.612], [6.046, 7.91, 21.334], [6.8, 2.564, 22.913], [4.211, 0.291, 17.617], [6.086, 4.823, 14.411], [1.547, 6.052, 22.915], [2.797, 2.551, 24.501], [6.751, 7.809, 24.869], [7.095, 9.609, 20.762], [6.088, 5.39, 18.763], [8.047, 9.554, 24.494], [4.267, 9.55, 23.108], [0.133, 0.805, 23.394], [8.048, 2.553, 24.498], [4.672, 6.256, 14.351], [8.047, 6.054, 24.5], [2.796, 6.049, 24.503], [0.132, 7.804, 23.394], [3.94, 7.801, 24.925], [5.366, 8.156, 15.313], [3.945, 4.3, 24.927], [0.391, 1.032, 21.172], [5.381, 7.802, 23.398], [2.887, 4.989, 17.616], [4.27, 6.052, 23.115], [1.366, 9.852, 20.673], [1.499, 7.801, 24.87], [0.136, 4.305, 23.398], [8.088, 0.832, 20.977], [2.588, 9.628, 17.555], [9.192, 0.802, 24.919], [9.519, 9.556, 23.102], [7.974, 3.383, 19.572], [3.94, 0.796, 24.921], [1.55, 2.561, 22.914], [3.06, 2.379, 19.11], [5.796, 4.17, 21.317], [0.301, 5.921, 18.815], [9.744, 4.253, 19.384], [5.386, 4.304, 23.402], [0.156, 3.847, 21.148], [6.872, 2.335, 20.863], [5.858, 2.129, 18.886], [4.272, 2.554, 23.114], [1.546, 9.552, 22.911], [9.195, 4.303, 24.921], [5.381, 0.802, 23.395], [0.76, 2.889, 18.984], [2.262, 2.93, 17.333], [1.503, 4.304, 24.876], [10.313, 6.874, 16.567], [9.52, 6.054, 23.111], [2.726, 3.869, 21.142], [2.126, 9.23, 10.244], [4.222, 6.259, 18.348], [9.767, 1.891, 15.797], [1.328, 6.175, 16.676], [2.043, 10.426, 13.525], [7.339, 8.06, 11.644], [8.175, 3.858, 14.562], [2.403, 5.102, 12.876], [2.282, 7.439, 17.642], [9.771, 7.312, 19.772], [4.986, 7.53, 17.102], [0.422, 8.094, 21.162], [3.159, 6.839, 13.235], [0.92, 4.432, 16.487], [1.995, 6.603, 15.114], [8.514, 5.819, 20.231], [0.027, 9.333, 15.504], [6.265, 9.79, 15.809], [3.423, 7.136, 11.285], [2.756, 1.042, 21.06], [1.74, 2.623, 20.697], [7.14, 2.219, 16.392], [0.412, 9.384, 13.6], [9.126, 4.691, 12.879], [7.0, 7.508, 14.298], [10.173, 0.237, 16.926]]}, "structure_after_r2SCAN": {"cell_angstrom": [10.5, 10.5, 30.0], "elements": "O O Si O O Si O Si Si O O O Si O O O O O O O O O O Si O O O O O Si Si O Si Si O O O O Si O O O O Si Si O Si Si Si O O Si Si O Si O O O Si O O O Si O Si O O Si O O O Si O O Hf O O O Hf O Hf O O O O O O Hf O O Hf O O O O O Hf O Hf O Hf O Hf O Hf Hf O Hf Hf Hf O Hf O O Hf O O Hf O Hf O Hf O O O O O O O O Hf Hf O Hf O O O O Hf O Hf O O O O O Sn O Tc O O O O O Sn O O Sn O O O O O O O Tc O Sn Sn O Sn", "tags": "101110010000011110111100011001100101111000100010100000101101001000011010121221211211122112111121122211222212222121212122112212211112111222211212111111111111111111111111111", "positions_angstrom": [[9.562, 7.376, 13.029], [4.267, 9.809, 8.681], [2.034, 3.982, 12.902], [6.093, 5.0, 16.081], [1.602, 7.738, 12.306], [1.011, 0.326, 6.634], [6.202, 9.382, 6.76], [9.432, 0.692, 11.18], [4.406, 6.244, 7.102], [1.91, 1.123, 5.532], [3.037, 5.492, 7.493], [6.726, 3.792, 5.073], [10.164, 8.204, 6.521], [1.195, 6.695, 9.847], [9.72, -0.034, 12.588], [0.596, 4.608, 13.33], [9.04, 4.216, 10.958], [7.624, 4.59, 7.491], [2.759, 1.241, 9.876], [3.416, 9.55, 15.313], [2.611, 3.17, 14.203], [1.905, 2.927, 11.692], [8.337, 10.475, 7.751], [10.288, 6.881, 9.062], [7.386, 8.302, 8.799], [1.682, 3.604, 9.173], [8.97, 9.938, 10.224], [5.408, 3.419, 7.354], [9.9, 5.67, 8.056], [1.601, 2.334, 10.239], [7.909, 7.584, 12.919], [10.489, 1.35, 7.339], [3.357, 1.663, 6.059], [2.139, 7.706, 10.706], [8.288, 2.269, 6.419], [4.253, 2.636, 15.972], [4.292, 8.923, 13.17], [9.085, 4.3, 16.889], [8.207, 8.513, 10.193], [9.252, 4.658, 5.569], [2.946, 2.609, 7.34], [0.332, 9.541, 5.908], [4.145, 1.064, 13.686], [2.288, 4.052, 7.668], [7.985, 3.82, 6.101], [8.599, 2.178, 9.055], [8.102, 3.041, 10.327], [4.647, 9.438, 7.14], [2.787, 10.286, 9.193], [0.233, 6.815, 5.886], [1.908, 10.267, 7.858], [6.268, 4.406, 8.344], [8.918, 1.454, 7.657], [4.84, 5.424, 5.736], [3.358, 10.156, 13.791], [10.433, 8.205, 8.135], [0.208, 1.467, 10.473], [6.692, 3.758, 9.795], [7.622, 9.087, 7.414], [9.199, 7.204, 10.208], [4.16, 0.255, 6.287], [5.475, 5.844, 8.311], [4.132, 2.538, 14.368], [4.175, 7.852, 6.893], [10.364, 5.351, 6.524], [8.543, 8.26, 6.361], [1.026, 4.237, 6.667], [8.915, 3.241, 15.63], [5.276, 3.416, 13.636], [4.233, 2.712, 5.143], [8.206, 1.798, 11.411], [5.255, 3.833, 5.758], [8.662, 8.941, 19.423], [7.085, 1.238, 24.512], [6.687, 0.794, 17.0], [7.088, 4.737, 24.522], [1.834, 1.235, 24.513], [5.785, 1.25, 20.925], [3.13, 9.978, 24.144], [1.781, 1.098, 16.813], [7.106, 4.073, 17.596], [9.855, 2.985, 22.753], [6.303, 10.388, 18.809], [7.535, 5.966, 12.725], [3.259, 9.933, 19.309], [9.527, 8.237, 24.565], [7.133, 6.484, 22.561], [4.579, 1.054, 19.291], [8.581, 0.304, 17.221], [7.13, 9.987, 22.555], [6.72, 6.462, 20.34], [4.745, 6.721, 19.733], [0.781, 9.652, 18.294], [6.299, 8.319, 20.972], [7.134, 2.994, 22.559], [4.443, 0.474, 17.339], [6.308, 4.936, 14.209], [1.882, 6.481, 22.561], [3.132, 2.981, 24.147], [7.086, 8.238, 24.514], [7.408, 9.999, 20.424], [6.673, 5.858, 18.339], [8.381, 9.984, 24.139], [4.602, 9.98, 22.753], [0.468, 1.235, 23.039], [8.382, 2.983, 24.143], [5.188, 6.575, 13.953], [8.382, 6.484, 24.146], [3.131, 6.479, 24.148], [0.467, 8.234, 23.04], [4.275, 8.231, 24.571], [5.536, 8.621, 14.964], [4.28, 4.73, 24.573], [0.692, 1.425, 20.806], [5.716, 8.232, 23.043], [3.295, 5.178, 17.217], [4.604, 6.482, 22.76], [1.641, 10.215, 20.454], [1.834, 8.231, 24.516], [0.471, 4.735, 23.043], [8.393, 1.23, 20.598], [2.837, 9.825, 17.246], [9.526, 1.232, 24.564], [9.853, 9.985, 22.748], [8.347, 3.773, 19.254], [4.274, 1.226, 24.566], [1.884, 2.991, 22.56], [3.387, 2.68, 18.742], [6.201, 4.621, 20.937], [0.673, 6.306, 18.339], [10.093, 4.702, 19.049], [5.721, 4.734, 23.047], [0.547, 4.236, 20.783], [7.191, 2.74, 20.529], [6.162, 2.507, 18.522], [4.607, 2.984, 22.76], [1.88, 9.982, 22.557], [9.53, 4.732, 24.567], [5.716, 1.232, 23.041], [1.128, 3.274, 18.65], [2.577, 3.157, 16.95], [1.837, 4.734, 24.521], [10.682, 7.036, 16.003], [9.854, 6.484, 22.757], [3.104, 4.254, 20.723], [2.072, 9.217, 10.163], [4.718, 6.43, 17.846], [10.071, 2.153, 15.499], [1.684, 6.373, 16.336], [1.91, 10.296, 13.162], [7.386, 8.358, 11.585], [8.458, 4.142, 14.277], [3.096, 5.102, 12.506], [2.618, 7.667, 17.266], [10.222, 7.854, 19.206], [5.249, 7.935, 16.733], [0.697, 8.47, 20.823], [3.551, 6.945, 12.902], [1.226, 4.628, 16.218], [2.511, 6.675, 14.803], [8.996, 6.277, 19.801], [0.26, 9.457, 15.287], [6.268, 10.357, 15.365], [3.643, 7.207, 10.917], [3.066, 1.49, 20.783], [2.07, 3.019, 20.336], [7.455, 2.579, 16.077], [0.362, 9.069, 13.361], [9.385, 5.136, 12.683], [7.356, 8.122, 14.284], [10.375, 0.41, 16.556]]}, "run_times": ["melt and quench of 2 cells with the learned potential PET-MAD, 64 runs (171 atoms): 4,347 to 7,940 s each on 4 vCPUs (AMD EPYC).", "r²SCAN relaxation, 126 runs (171 atoms): 133 to 1,594 s each on 16 vCPUs (AMD EPYC, Intel Xeon).", "HSE06 single point, 4 runs (171 atoms): 742 to 1,314 s each on 16 vCPUs (AMD EPYC)."]}